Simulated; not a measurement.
{"material": "GdSi on diamond(001)", "family": "contacts to diamond", "design": {"semiconductor": "diamond", "face": "(001)", "contact": "GdSi", "termination": null}, "name": "GdSi on diamond(001)", "semiconductor": "diamond", "semiconductor_face": "(001)", "contact": "GdSi", "contact_structure": "FeB type", "contact_space_group": "Pnma", "spin": "none, so any magnetic order is left out", "terminating_element": null, "segregated_element": null, "method": "Periodic cells of alternating semiconductor and contact, each with two interfaces and its own orientation of the contact, which takes the strain. The learned potential PET-MAD chose each cell's endings and arrangement. Our DFT code then relaxed all but the semiconductor's middle in r²SCAN (PAW, 480 eV). A barrier joins r²SCAN's Fermi level to the bulk's HSE06 band edges through the electrostatic potential in that middle, with spin–orbit coupling in the valence edge. It and the interface energy are means of the cell's two interfaces. The interface energy is against the bulk semiconductor and the strained contact, whose strain energy is the learned potential's, at the chemical potentials given, which are in the middle of any range that is left free, and against the pure element for any added atoms. That with no reservoir has each cell at the potentials that favour it least, of those that the two crystals allow. A relaxation has settled once its forces are under 0.12 eV/Å and the next step promises under 0.03 eV, or once they are under 0.35 eV/Å and two steps have gained under 0.03 eV.", "check_against_measurements": {"summary": "This method failed its comparison with measurements on such contacts. Against published hole barriers of 38 contacts on bare or terminated diamond, it was 0.62 eV off (root mean square), and 0.31 eV too high on average. The difference between two contacts or terminations was 0.66 eV off, which ties with the 0.67 eV of predicting none. Compounds and interface energies are unchecked. That comparison came before terminated faces were made to keep their order, and a rerun of most of those cases was no better. The calculated gap is 5.30 eV, against a measured 5.47 (as quoted by Baumann and Nemanich, Journal of Applied Physics 83, 2072, 1998). So these values are this method's, and aren't known to be a real contact's.", "properties": {}}, "known_limit": "Where our DFT code holds a lanthanide's 4f shell in the core, it uses pslibrary's PAW files with an added f projector. That projector was set by agreement with VASP, so a repeat in VASP isn't wholly independent.", "notes": ["with one cell, the barrier is that of the arrangement found, and another search could give a different one", "the 4f electrons of Gd are held in the core, as for a trivalent atom", "every interface is clean and at 0 K; the search lets the outer 3 to 4 Å of each crystal mix, which for a reactive metal can take up most or all of the contact, as that may be only 11 Å thick", "the search is short and can miss the lowest arrangement, and the barriers have no image lowering or band bending", "the k-mesh is shifted to leave out the zone's centre, so states at a band's very edge aren't sampled; a negative barrier means that the Fermi level lies in the band, and its size is rough", "VASP supplied the band edges' small steps from the k-mesh to the true extrema, and the spin–orbit shift", "the learned potential was given Y in place of Gd"], "electron_barrier_eV": 4.33, "hole_barrier_eV": 0.96, "hse06_band_gap_eV": 5.3, "interface_energy_J_per_m2": 3.94, "interface_energy_with_no_reservoir_J_per_m2": 3.94, "values_are": "means over the cells", "cells_without_a_result": 0, "barrier_standard_error_eV": 0.14, "barrier_standard_error_is": "from the 0.14 eV by which such a contact's cells usually scatter", "chemical_potentials_against_the_elements_eV": {"C": 0.0, "Gd": -0.91, "Si": -0.91}, "cells": [{"contact_face": "(001)", "contact_strains_percent": [-2.1, -5.6], "area_angstrom2": 57.1, "formula": "C200Gd24Si24", "electron_barrier_eV": 4.33, "hole_barrier_eV": 0.96, "interface_energy_J_per_m2": 3.94, "k_mesh": [4, 4, 1], "largest_force_eV_per_angstrom": 0.238, "relaxation_settled": true, "thickest_mixed_layer_angstrom": 0.0, "contact_atoms": 48, "contact_atoms_over_3.6_angstrom_from_the_semiconductors": 32, "structure_from_the_learned_potential": {"lattice_angstrom": [[7.553, 0.0, 0.0], [0.0, 7.553, 0.0], [0.006, 1.24, 37.288]], "species": ["Gd", "Gd", "Si", "Si", "Si", "Gd", "Si", "Gd", "Gd", "Gd", "Si", "Si", "C", "C", "C", "C", "C", "C", "C", "C", "C", "C", "C", "C", "C", "C", "C", "C", "C", "C", "C", "C", "C", "C", "C", "C", "C", "C", "C", "C", "C", "C", "C", "C", "C", "C", "C", "C", "C", "C", "C", "C", "C", "C", "C", "C", "C", "C", "C", "C", "C", "C", "C", "C", "C", "C", "C", "C", "C", "C", "C", "C", "C", "C", "C", "C", "C", "C", "C", "C", "C", "C", "C", "C", "C", "C", "C", "C", "C", "C", "C", "C", "C", "C", "C", "C", "C", "C", "C", "C", "C", "C", "C", "C", "C", "C", "C", "C", "C", "C", "C", "C", "C", "C", "C", "C", "C", "C", "C", "C", "C", "C", "C", "C", "C", "C", "C", "C", "C", "C", "C", "C", "C", "C", "C", "C", "C", "C", "C", "C", "C", "C", "C", "C", "C", "C", "C", "C", "C", "C", "C", "C", "C", "C", "C", "C", "C", "C", "C", "C", "C", "C", "C", "C", "C", "C", "C", "C", "C", "C", "C", "C", "C", "C", "C", "C", "C", "C", "C", "C", "C", "C", "C", "C", "C", "C", "C", "C", "C", "C", "C", "C", "C", "C", "C", "C", "C", "C", "C", "C", "C", "C", "C", "C", "C", "C", "C", "C", "C", "C", "C", "C", "Si", "Si", "Gd", "Gd", "Gd", "Si", "Gd", "Si", "Si", "Si", "Gd", "Gd", "Gd", "Gd", "Si", "Si", "Si", "Si", "Gd", "Gd", "Gd", "Gd", "Si", "Si", "Si", "Si", "Gd", "Gd", "Gd", "Gd", "Si", "Si", "Si", "Si", "Gd", "Gd"], "cartesian_positions_angstrom": [[0.093, 3.672, -14.169], [3.831, 3.684, -14.084], [1.994, 1.524, -14.058], [5.698, 1.531, -14.055], [5.79, 5.375, -12.775], [0.082, 0.032, -12.571], [1.889, 5.306, -12.404], [3.803, 0.044, -12.212], [5.965, 2.414, -11.229], [1.638, 2.455, -11.205], [7.502, 5.217, -11.117], [4.645, 5.243, -10.837], [2.769, 5.332, -10.647], [7.54, 3.822, -9.868], [-0.006, 0.779, -9.84], [2.565, 3.997, -9.814], [2.55, 0.718, -9.813], [4.994, 0.752, -9.768], [4.998, 3.843, -9.751], [7.546, 6.676, -9.751], [4.998, 6.689, -9.655], [2.547, 6.575, -9.642], [1.259, 3.843, -8.993], [1.258, 1.125, -8.983], [6.29, 3.795, -8.959], [6.293, 1.139, -8.956], [3.76, 1.116, -8.93], [3.766, 3.799, -8.915], [1.249, 6.372, -8.867], [6.289, 6.389, -8.868], [3.778, 6.379, -8.762], [1.268, 2.501, -8.11], [6.3, 2.491, -8.081], [3.758, 2.48, -8.081], [1.244, 5.071, -8.03], [6.302, 5.068, -8.031], [3.776, 5.056, -7.972], [1.258, 0.005, -7.931], [6.304, 7.564, -7.916], [3.769, 0.012, -7.868], [0.003, 2.501, -7.183], [2.509, 2.499, -7.17], [5.034, 2.498, -7.171], [-0.001, 5.056, -7.134], [2.506, 5.049, -7.113], [5.039, 5.052, -7.122], [7.56, 0.012, -7.063], [5.04, 0.008, -7.049], [2.506, 0.01, -7.043], [7.549, 3.776, -6.272], [5.041, 3.776, -6.262], [2.511, 3.771, -6.256], [0.0, 1.277, -6.222], [2.507, 1.275, -6.21], [5.04, 1.272, -6.219], [7.554, 6.296, -6.203], [2.502, 6.293, -6.191], [5.043, 6.291, -6.192], [1.252, 3.772, -5.362], [3.778, 3.77, -5.361], [6.295, 3.764, -5.36], [6.292, 1.281, -5.334], [3.778, 1.274, -5.334], [1.251, 1.278, -5.332], [3.772, 6.289, -5.322], [1.25, 6.291, -5.315], [6.299, 6.292, -5.32], [6.296, 5.03, -4.454], [3.777, 5.03, -4.452], [1.256, 5.031, -4.448], [3.777, 2.523, -4.451], [6.296, 2.523, -4.447], [1.258, 2.524, -4.45], [3.776, 0.005, -4.445], [6.298, 0.008, -4.447], [1.257, 0.01, -4.444], [0.0, 0.0, -3.561], [0.0, 2.518, -3.561], [0.0, 5.036, -3.561], [2.518, 0.0, -3.561], [2.518, 2.518, -3.561], [2.518, 5.036, -3.561], [5.036, 0.0, -3.561], [5.036, 2.518, -3.561], [5.036, 5.036, -3.561], [0.0, 1.259, -2.67], [0.0, 3.777, -2.67], [0.0, 6.294, -2.67], [2.518, 1.259, -2.67], [2.518, 3.777, -2.67], [2.518, 6.294, -2.67], [5.036, 1.259, -2.67], [5.036, 3.777, -2.67], [5.036, 6.294, -2.67], [1.259, 6.294, -1.78], [1.259, 1.259, -1.78], [1.259, 3.777, -1.78], [3.777, 6.294, -1.78], [3.777, 1.259, -1.78], [3.777, 3.777, -1.78], [6.294, 6.294, -1.78], [6.294, 1.259, -1.78], [6.294, 3.777, -1.78], [1.259, 7.553, -0.89], [1.259, 2.518, -0.89], [1.259, 5.036, -0.89], [3.777, 7.553, -0.89], [3.777, 2.518, -0.89], [3.777, 5.036, -0.89], [6.294, 7.553, -0.89], [6.294, 2.518, -0.89], [6.294, 5.036, -0.89], [2.518, 5.036, 0.0], [2.518, 0.0, 0.0], [2.518, 2.518, 0.0], [5.036, 5.036, 0.0], [5.036, 0.0, 0.0], [5.036, 2.518, 0.0], [7.553, 5.036, 0.0], [7.553, 0.0, 0.0], [7.553, 2.518, 0.0], [2.518, 6.294, 0.89], [2.518, 1.259, 0.89], [2.518, 3.777, 0.89], [5.036, 6.294, 0.89], [5.036, 1.259, 0.89], [5.036, 3.777, 0.89], [7.553, 6.294, 0.89], [7.553, 1.259, 0.89], [7.553, 3.777, 0.89], [3.777, 3.777, 1.78], [3.777, 6.294, 1.78], [3.777, 1.259, 1.78], [6.294, 3.777, 1.78], [6.294, 6.294, 1.78], [6.294, 1.259, 1.78], [1.259, 3.777, 1.78], [1.259, 6.294, 1.78], [1.259, 1.259, 1.78], [3.777, 5.036, 2.67], [3.777, 7.553, 2.67], [3.777, 2.518, 2.67], [6.294, 5.036, 2.67], [6.294, 7.553, 2.67], [6.294, 2.518, 2.67], [1.259, 5.036, 2.67], [1.259, 7.553, 2.67], [1.259, 2.518, 2.67], [5.036, 2.518, 3.561], [5.036, 5.036, 3.561], [5.036, 0.0, 3.561], [7.553, 2.518, 3.561], [7.553, 5.036, 3.561], [7.553, 0.0, 3.561], [2.518, 2.518, 3.561], [2.518, 5.036, 3.561], [2.518, 0.0, 3.561], [2.517, 3.771, 4.432], [5.037, 3.769, 4.432], [7.55, 3.77, 4.438], [5.034, 6.308, 4.441], [2.521, 6.309, 4.443], [7.551, 6.307, 4.444], [2.51, 1.25, 4.469], [7.558, 1.251, 4.467], [5.034, 1.251, 4.469], [1.265, 3.773, 5.31], [6.283, 3.768, 5.315], [1.265, 6.301, 5.322], [3.779, 3.772, 5.309], [6.283, 6.31, 5.324], [3.781, 6.305, 5.332], [1.262, 1.244, 5.377], [6.292, 1.243, 5.362], [3.772, 1.259, 5.369], [1.266, 5.044, 6.161], [6.283, 5.046, 6.155], [3.782, 5.04, 6.169], [1.267, 2.527, 6.227], [6.282, 2.516, 6.224], [3.778, 2.533, 6.236], [1.26, 7.519, 6.283], [6.279, 7.53, 6.286], [3.783, 7.539, 6.284], [7.546, 5.042, 6.978], [2.53, 5.037, 7.024], [5.031, 5.03, 7.034], [7.555, 2.531, 7.076], [2.53, 2.538, 7.132], [5.018, 2.55, 7.137], [7.534, 7.515, 7.188], [2.528, 7.519, 7.192], [5.038, 7.525, 7.223], [7.563, 3.854, 7.869], [5.027, 3.848, 7.976], [2.518, 3.857, 7.971], [7.548, 1.277, 8.019], [7.548, 6.15, 8.034], [2.518, 6.165, 8.064], [2.512, 1.273, 8.067], [5.042, 6.146, 8.09], [5.043, 1.319, 8.097], [6.328, 4.043, 8.748], [1.232, 4.165, 8.761], [3.768, 4.159, 8.856], [1.22, 1.316, 8.862], [1.221, 5.778, 8.878], [6.348, 1.473, 8.92], [6.34, 5.743, 8.919], [3.775, 5.811, 8.95], [3.768, 1.292, 8.968], [6.547, 2.803, 9.757], [0.872, 2.721, 9.942], [3.728, 2.686, 10.22], [5.423, 7.48, 10.312], [2.191, 7.442, 10.341], [0.03, 5.063, 11.326], [5.67, 2.77, 11.512], [3.863, 5.051, 11.682], [2.018, 2.84, 11.882], [1.925, 6.55, 13.157], [5.776, 6.543, 13.162], [0.058, 1.15, 13.194], [3.874, 1.134, 13.276], [5.761, 3.795, 14.476], [1.968, 3.826, 14.571], [3.862, 5.955, 14.59], [0.074, 5.952, 14.574], [3.862, 2.19, 16.043], [0.078, 2.18, 16.015], [5.75, 0.024, 16.088], [1.967, 0.02, 16.085], [3.862, 4.93, 17.426], [0.078, 4.933, 17.414], [5.751, 2.767, 17.46], [1.968, 2.768, 17.467], [5.746, 6.544, 18.927], [1.975, 6.543, 18.934], [3.855, 1.154, 18.984], [0.087, 1.15, 18.972], [5.744, 3.797, 20.313], [1.974, 3.802, 20.31], [3.855, 5.957, 20.381], [0.086, 5.967, 20.353], [3.853, 2.172, 21.819], [0.088, 2.174, 21.804], [5.746, 0.046, 21.826], [1.986, 0.014, 21.926]]}, "structure_relaxed_in_r2scan": {"lattice_angstrom": [[7.553, 0.0, 0.0], [0.0, 7.553, 0.0], [-0.0, 1.249, 37.533]], "species": ["Gd", "Gd", "Si", "Si", "Si", "Gd", "Si", "Gd", "Gd", "Gd", "Si", "Si", "C", "C", "C", "C", "C", "C", "C", "C", "C", "C", "C", "C", "C", "C", "C", "C", "C", "C", "C", "C", "C", "C", "C", "C", "C", "C", "C", "C", "C", "C", "C", "C", "C", "C", "C", "C", "C", "C", "C", "C", "C", "C", "C", "C", "C", "C", "C", "C", "C", "C", "C", "C", "C", "C", "C", "C", "C", "C", "C", "C", "C", "C", "C", "C", "C", "C", "C", "C", "C", "C", "C", "C", "C", "C", "C", "C", "C", "C", "C", "C", "C", "C", "C", "C", "C", "C", "C", "C", "C", "C", "C", "C", "C", "C", "C", "C", "C", "C", "C", "C", "C", "C", "C", "C", "C", "C", "C", "C", "C", "C", "C", "C", "C", "C", "C", "C", "C", "C", "C", "C", "C", "C", "C", "C", "C", "C", "C", "C", "C", "C", "C", "C", "C", "C", "C", "C", "C", "C", "C", "C", "C", "C", "C", "C", "C", "C", "C", "C", "C", "C", "C", "C", "C", "C", "C", "C", "C", "C", "C", "C", "C", "C", "C", "C", "C", "C", "C", "C", "C", "C", "C", "C", "C", "C", "C", "C", "C", "C", "C", "C", "C", "C", "C", "C", "C", "C", "C", "C", "C", "C", "C", "C", "C", "C", "C", "C", "C", "C", "C", "C", "Si", "Si", "Gd", "Gd", "Gd", "Si", "Gd", "Si", "Si", "Si", "Gd", "Gd", "Gd", "Gd", "Si", "Si", "Si", "Si", "Gd", "Gd", "Gd", "Gd", "Si", "Si", "Si", "Si", "Gd", "Gd", "Gd", "Gd", "Si", "Si", "Si", "Si", "Gd", "Gd"], "cartesian_positions_angstrom": [[0.132, 3.748, -14.25], [3.832, 3.741, -14.173], [1.997, 1.522, -14.082], [5.737, 1.542, -14.089], [5.787, 5.384, -12.83], [0.083, 0.048, -12.461], [1.908, 5.32, -12.479], [3.834, 0.038, -12.186], [5.98, 2.47, -11.232], [1.669, 2.488, -11.204], [7.519, 5.21, -11.135], [4.649, 5.245, -10.862], [2.751, 5.338, -10.642], [7.549, 3.831, -9.87], [-0.002, 0.783, -9.825], [2.572, 4.019, -9.801], [2.541, 0.69, -9.823], [5.009, 0.741, -9.782], [4.99, 3.849, -9.749], [7.555, 6.677, -9.748], [5.006, 6.683, -9.664], [2.538, 6.565, -9.649], [1.267, 3.846, -8.985], [1.264, 1.114, -8.974], [6.29, 3.794, -8.965], [6.293, 1.13, -8.954], [3.767, 1.112, -8.955], [3.766, 3.801, -8.911], [1.255, 6.363, -8.86], [6.292, 6.375, -8.878], [3.774, 6.374, -8.776], [1.275, 2.494, -8.124], [6.291, 2.482, -8.1], [3.757, 2.474, -8.098], [1.243, 5.067, -8.028], [6.298, 5.063, -8.042], [3.78, 5.061, -7.978], [1.262, -0.003, -7.927], [6.305, 7.553, -7.924], [3.776, 0.008, -7.882], [0.002, 2.5, -7.198], [2.512, 2.498, -7.181], [5.029, 2.498, -7.18], [-0.005, 5.044, -7.139], [2.509, 5.046, -7.118], [5.042, 5.044, -7.123], [7.559, 0.007, -7.07], [5.046, 0.006, -7.055], [2.514, 0.009, -7.051], [7.555, 3.767, -6.271], [5.043, 3.769, -6.26], [2.507, 3.769, -6.261], [0.003, 1.274, -6.23], [2.507, 1.274, -6.22], [5.036, 1.272, -6.221], [7.551, 6.29, -6.212], [2.51, 6.291, -6.202], [5.043, 6.29, -6.202], [1.255, 3.769, -5.357], [3.774, 3.77, -5.364], [6.299, 3.765, -5.358], [6.295, 1.277, -5.34], [3.772, 1.275, -5.335], [1.254, 1.273, -5.334], [3.776, 6.286, -5.327], [1.255, 6.285, -5.326], [6.296, 6.289, -5.323], [6.296, 5.03, -4.452], [3.777, 5.03, -4.452], [1.256, 5.031, -4.449], [3.776, 2.524, -4.452], [6.297, 2.519, -4.45], [1.257, 2.519, -4.451], [3.777, 0.002, -4.449], [6.296, 0.005, -4.448], [1.257, 0.0, -4.448], [0.0, 0.0, -3.561], [0.0, 2.518, -3.561], [0.0, 5.036, -3.561], [2.518, 0.0, -3.561], [2.518, 2.518, -3.561], [2.518, 5.036, -3.561], [5.036, 0.0, -3.561], [5.036, 2.518, -3.561], [5.036, 5.036, -3.561], [0.0, 1.259, -2.67], [0.0, 3.777, -2.67], [0.0, 6.294, -2.67], [2.518, 1.259, -2.67], [2.518, 3.777, -2.67], [2.518, 6.294, -2.67], [5.036, 1.259, -2.67], [5.036, 3.777, -2.67], [5.036, 6.294, -2.67], [1.259, 6.294, -1.78], [1.259, 1.259, -1.78], [1.259, 3.777, -1.78], [3.777, 6.294, -1.78], [3.777, 1.259, -1.78], [3.777, 3.777, -1.78], [6.294, 6.294, -1.78], [6.294, 1.259, -1.78], [6.294, 3.777, -1.78], [1.259, 7.553, -0.89], [1.259, 2.518, -0.89], [1.259, 5.036, -0.89], [3.777, 7.553, -0.89], [3.777, 2.518, -0.89], [3.777, 5.036, -0.89], [6.294, 7.553, -0.89], [6.294, 2.518, -0.89], [6.294, 5.036, -0.89], [2.518, 5.036, 0.0], [2.518, 0.0, 0.0], [2.518, 2.518, 0.0], [5.036, 5.036, 0.0], [5.036, 0.0, 0.0], [5.036, 2.518, 0.0], [7.553, 5.036, 0.0], [7.553, 0.0, 0.0], [7.553, 2.518, 0.0], [2.518, 6.294, 0.89], [2.518, 1.259, 0.89], [2.518, 3.777, 0.89], [5.036, 6.294, 0.89], [5.036, 1.259, 0.89], [5.036, 3.777, 0.89], [7.553, 6.294, 0.89], [7.553, 1.259, 0.89], [7.553, 3.777, 0.89], [3.777, 3.777, 1.78], [3.777, 6.294, 1.78], [3.777, 1.259, 1.78], [6.294, 3.777, 1.78], [6.294, 6.294, 1.78], [6.294, 1.259, 1.78], [1.259, 3.777, 1.78], [1.259, 6.294, 1.78], [1.259, 1.259, 1.78], [3.777, 5.036, 2.67], [3.777, 7.553, 2.67], [3.777, 2.518, 2.67], [6.294, 5.036, 2.67], [6.294, 7.553, 2.67], [6.294, 2.518, 2.67], [1.259, 5.036, 2.67], [1.259, 7.553, 2.67], [1.259, 2.518, 2.67], [5.036, 2.518, 3.561], [5.036, 5.036, 3.561], [5.036, 0.0, 3.561], [7.553, 2.518, 3.561], [7.553, 5.036, 3.561], [7.553, 0.0, 3.561], [2.518, 2.518, 3.561], [2.518, 5.036, 3.561], [2.518, 0.0, 3.561], [2.52, 3.771, 4.437], [5.035, 3.77, 4.435], [7.555, 3.77, 4.436], [5.037, 6.308, 4.447], [2.518, 6.31, 4.45], [7.555, 6.307, 4.444], [2.523, 1.249, 4.47], [7.554, 1.252, 4.471], [5.04, 1.252, 4.468], [1.266, 3.772, 5.313], [6.289, 3.773, 5.311], [1.261, 6.309, 5.336], [3.778, 3.771, 5.321], [6.292, 6.309, 5.33], [3.781, 6.308, 5.339], [1.267, 1.25, 5.37], [6.291, 1.252, 5.373], [3.783, 1.253, 5.376], [1.266, 5.042, 6.168], [6.289, 5.044, 6.164], [3.778, 5.042, 6.18], [1.271, 2.526, 6.231], [6.29, 2.529, 6.23], [3.774, 2.527, 6.249], [1.26, 7.535, 6.294], [6.292, 7.533, 6.291], [3.784, 7.539, 6.303], [7.55, 5.04, 7.0], [2.525, 5.032, 7.038], [5.035, 5.032, 7.039], [7.563, 2.537, 7.09], [2.525, 2.549, 7.154], [5.022, 2.547, 7.141], [7.538, 7.509, 7.207], [2.524, 7.52, 7.212], [5.055, 7.529, 7.231], [7.552, 3.85, 7.89], [5.032, 3.844, 7.971], [2.519, 3.857, 7.996], [7.543, 1.28, 8.025], [7.544, 6.15, 8.066], [2.517, 6.166, 8.065], [2.514, 1.278, 8.076], [5.04, 6.15, 8.084], [5.041, 1.325, 8.095], [6.315, 4.045, 8.76], [1.232, 4.165, 8.776], [3.782, 4.158, 8.864], [1.215, 1.331, 8.86], [1.232, 5.776, 8.892], [6.346, 1.5, 8.912], [6.318, 5.724, 8.933], [3.775, 5.817, 8.936], [3.772, 1.312, 8.982], [6.53, 2.818, 9.754], [0.875, 2.726, 9.973], [3.742, 2.689, 10.248], [5.445, 7.52, 10.313], [2.204, 7.504, 10.342], [0.057, 5.07, 11.294], [5.686, 2.8, 11.59], [3.86, 5.08, 11.569], [2.012, 2.864, 11.943], [1.96, 6.571, 13.196], [5.774, 6.552, 13.188], [0.056, 1.217, 13.279], [3.909, 1.224, 13.357], [5.779, 3.843, 14.52], [1.99, 3.876, 14.641], [3.88, 6.002, 14.642], [0.095, 6.009, 14.604], [3.887, 2.244, 16.148], [0.093, 2.236, 16.12], [5.767, 0.054, 16.158], [1.984, 0.058, 16.167], [3.876, 4.965, 17.532], [0.105, 4.969, 17.521], [5.77, 2.801, 17.575], [1.986, 2.798, 17.584], [5.763, 6.573, 19.055], [1.993, 6.577, 19.063], [3.882, 1.192, 19.115], [0.099, 1.188, 19.105], [5.76, 3.831, 20.472], [1.99, 3.828, 20.48], [3.869, 6.01, 20.517], [0.11, 6.019, 20.49], [3.871, 2.228, 22.034], [0.103, 2.221, 21.997], [5.766, 0.094, 22.002], [2.002, 0.062, 22.12]]}}], "run_times": ["structure search with the learned potential PET-MAD (248 atoms): 1,786 s on 16 vCPUs (AMD EPYC).", "r²SCAN relaxation in our DFT code (248 atoms): 1,612 s on 16 vCPUs (AMD EPYC).", "r²SCAN single point in our DFT code (248 atoms): 489 s on 16 vCPUs (AMD EPYC)."]}